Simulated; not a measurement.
{"formula": "Sn2ClF3", "space_group": "P2_13", "property": "relaxed structure and formation energy", "method": {"name": "r²SCAN", "program": "our DFT code", "known_error": "On oxides and halides in our tests, it missed measured formation enthalpies by 0.07 eV per atom and volumes by 1% on average. Its competing phases and elements may have used one too. Put on one zero, their energies agreed within 0.13 meV per atom in nine of ten, but about one magnetic run in fifty ended in another state."}, "notes": ["A learned potential took the relaxation's first steps, and DFT finished it. No distortion of lower symmetry was looked for, except any that an order of spins or orbitals brings, so the crystal may be unstable against one.", "The values with spin–orbit coupling rest on a further run, with no atom moved. All the others leave it out. In our tests on six compounds, our DFT code and VASP differed by 0.01 eV per atom on average in the coupling's effect on the formation energy.", "The hull is built from a list of measured and predicted phases of these elements, in the same method. Most of those were relaxed by a learned potential and then loosely by DFT, which in a few left the potential's cell as it was.", "A label such as Sn1 counts that element's sites, in the structure's order.", "The formation energy is relative to grey Sn, Cl₂ molecules and F₂ molecules.", "The gap of a halide in r²SCAN is typically 25 to 35% too narrow, by our tests."], "caution": "Some of these results are doubtful; see the notes after them.", "structure": {"cell": {"a": 7.828}, "sites": [["Sn", "4a", 0.0994, 0.0994, 0.0994], ["Sn", "4a", 0.4328, 0.4328, 0.4328], ["Cl", "4a", 0.7608, 0.7608, 0.7608], ["F", "12b", 0.1168, 0.1243, 0.3687]], "relaxed_in": "r²SCAN", "before_relaxation": {"source": "a measured one from the Crystallography Open Database", "space_group": "P2_12_12_1", "cell": {"a": 7.88, "b": 7.88, "c": 7.88}, "sites": [["Sn", "4a", 0.0673, 0.0672, 0.4323], ["Sn", "4a", 0.1009, 0.6009, 0.6011], ["Cl", "4a", 0.239, 0.7626, 0.2404], ["F", "4a", 0.1146, 0.6247, 0.8674], ["F", "4a", 0.124, 0.8669, 0.6186], ["F", "4a", 0.1344, 0.3838, 0.1237]]}}, "values": {"formation_energy_eV_per_atom": -2.118, "energy_above_hull_meV_per_atom": 0, "cohesive_energy_eV_per_atom": 3.86, "band_gap_eV": 4.0, "gap_is_direct": false, "least_direct_gap_eV": 4.02, "density_g_per_cm3": 4.57, "volume_Å3_per_atom": 19.99, "magnetic_order": "none", "formation_energy_with_spin_orbit_eV_per_atom": -2.107, "band_gap_with_spin_orbit_eV": 3.94, "least_direct_gap_with_spin_orbit_eV": 3.94, "dimensions_of_bonding": 3, "is_polar": false, "nearest_neighbours_Å": {"Sn–F": 2.12, "Sn–Cl": 3.14}, "neighbours": {"Sn1": "3 F at 2.12 Å and 3 Cl at 3.28 Å [SnF₃ trigonal pyramid; 3 more F at 3.36 Å]", "Sn2": "3 F at 2.17 Å and 3 Cl at 3.14 Å", "Cl": "6 Sn (3 at 3.14 and 3 at 3.28 Å)", "F": "2 Sn at 2.12 and 2.17 Å (131° apart)"}, "shortest_distances_of_other_pairs_Å": {"Sn–Sn": 3.9}, "lowest_mixture_of_other_formulas": [{"formula": "SnClF", "space_group": "Pnma", "share_of_atoms": 0.5, "formation_energy_eV_per_atom": -1.802, "structure_is_from": "the Materials Project"}, {"formula": "SnF2", "space_group": "Pbcn", "share_of_atoms": 0.5, "formation_energy_eV_per_atom": -2.406, "structure_is_from": "our own calculations"}], "energy_above_that_mixture_meV_per_atom": -14}, "measured": ["Measured at an unlisted temperature, in space group P2_12_12_1: a = 7.880 Å, b = 7.880 Å and c = 7.880 Å (Journal of the Chemical Society. Dalton Transactions, Inorganic Chemistry, page 865, 1977; COD 4031432). The relaxed volume is 2.0% smaller. The relaxed crystal is more symmetric than the measured one: its atoms are displaced by up to 0.03 Å.", "Measured on Sn2ClF3 (P212121): volume 20.39 Å³/atom (diffraction)."], "notes_on_the_results": {"notes": ["The crystal's relaxation began in space group P2_12_12_1 with 24 atoms in the primitive cell, and ended within 0.03 Å of the higher symmetry of space group P2_13.", "Through its 3 Cl and 3 F, each Sn shares edges with 3 Sn, and corners with 12 Sn (Sn–Cl–Sn 86 to 170°).", "The SnF₂ in the mixture lies 4 meV per atom below a measured form, which is in space group C2/c (COD 1523455).", "Learned potentials relaxed some other structures of this formula and put them higher, and DFT didn't calculate them, so one may still be lower. The nearest is in space group Cmcm, and is estimated to lie about 30 meV per atom higher.", "The relaxed crystal is itself among the listed phases, one from the Materials Project, and the Materials Project or the COD lists a sample in its space group.", "No moments survive from a start with parallel spins.", "The band gap is indirect, from a point near k = (0.47, 0.47, 0.47) to a point near k = (0.04, 0.04, 0). The least direct gap lies at Γ. Here k is in the reciprocal axes of the conventional cell."]}, "run_times": {"relaxation_and_ground_state": ["Our DFT code, r²SCAN single point, 2 runs (24 atoms, 3×3×3 k-mesh): 22 s and 45 s (spin-polarised) on 4 vCPUs (AMD EPYC).", "Our DFT code, r²SCAN relaxation, 2 runs (24 atoms): 18 s (96 k-points, 2 steps) and 19 s (3×3×3 k-mesh, 7 steps) on 16 vCPUs (AMD EPYC).", "Our DFT code, r²SCAN single point with band energies, 3 runs (24 atoms, 3×3×3 k-mesh): from 14 s (bands at 31 k-points) to 34 s (bands at 60 k-points) on 16 vCPUs (AMD EPYC), summing to 64 s.", "Our DFT code, r²SCAN+SOC single point with band energies (24 atoms, 3×3×3 k-mesh, bands at 14 k-points): 54 s on 16 vCPUs (AMD EPYC).", "Together these used 46 vCPU-minutes."]}}